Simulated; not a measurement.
{"formula": "VRh2Pt8", "space_group": "C2/m", "property": "plasma frequency and Fermi velocity", "method": {"name": "r²SCAN", "program": "The DFT code and BoltzTraP2 26.3.1", "known_error": "In our tests on 28 metals, its plasma frequencies missed the measured ones by 13% in the median and were mostly too high, most of all in the magnets Fe and FeSn, at 1.7 and 2.6 times the measured."}, "notes": ["BoltzTraP2 interpolated the bands from 15425 irreducible k-points. The sums over the Fermi surface are at 300 K, without spin–orbit coupling. The plasma frequency is Drude's, unscreened. All electrons are taken to have one mean free path λ, which isn't calculated. Correlations that make electrons heavier are left out.", "These are the figures of the magnetic order that is given, and can change much with that order.", "The remaining notes are on the crystal's structure and ground state.", "r²SCAN can give a metal moments that are too large, or that the real one lacks, and can choose the wrong order."], "structure": {"cell": {"a": 14.054, "b": 3.889, "c": 6.187, "beta": 105.53}, "sites": [["V", "2a", 0, 0, 0], ["Rh", "4i", 0.276, 0, 0.3715], ["Pt", "4i", 0.0912, 0, 0.4415], ["Pt", "4i", 0.1808, 0, 0.9123], ["Pt", "4i", 0.3666, 0, 0.822], ["Pt", "4i", 0.4543, 0, 0.2683]], "relaxed_in": "r²SCAN", "starting_structure": "a calculated one from the Alexandria database"}, "values": {"plasma_frequency_eV": 4.06, "rms_fermi_velocity_1e5_m_per_s": 2.89, "resistivity_times_mean_free_path_1e-16_ohm_m2": 9.78, "lowest_plasma_frequency_eV": 3.75, "highest_plasma_frequency_eV": 4.41, "resistivity_times_mean_free_path_along_best_axis_1e-16_ohm_m2": 8.5, "resistivity_times_mean_free_path_along_worst_axis_1e-16_ohm_m2": 11.5, "spin_polarisation_of_current_percent": -16}, "ground_state": {"method": "r²SCAN", "program": "dft", "energy_above_hull_meV_per_atom": 21, "magnetic_order": "ferrimagnetic"}, "notes_on_the_results": {"notes": ["The plasma frequency is 4.41 eV along b, 3.99 at 4° from c and 3.75 at 4° from the normal to the bc plane, with a root mean square of 4.06.", "The resistivity times λ is 8.50 × 10⁻¹⁶ Ω m² along b, 9.81 at 2° from c and 11.5 at 2° from the normal to the bc plane, with a harmonic mean of 9.78.", "The mean plasma frequency is 2.63 eV for the majority spin and 3.10 eV for the minority spin, which add in squares. In these sums the two spins have 0.49 and 0.62 states per eV and atom, with root-mean-square velocities of 2.82 and 2.95 × 10⁵ m/s. With one relaxation time, the current's spin polarisation is 16%, in favour of the minority spin."]}, "run_times": {"this_property": ["r²SCAN single point with band energies, 64 runs (11 atoms, 600 k-points, spin-polarised): from 39 s (bands at 457 k-points) to 94 s (bands at 468 k-points) on 16 vCPUs, summing to 60 min.", "BoltzTraP2, band interpolation and Boltzmann transport, 4 runs (11 atoms): from 6 s (19 bands, 128 irreducible k-points) to 46 s (21 bands, 2,740 irreducible k-points) on 4 vCPUs (AMD EPYC), summing to 67 s.", "BoltzTraP2, band interpolation and Boltzmann transport, 2 runs (11 atoms, 21 bands): 2.4 min (7,352 irreducible k-points) and 12 min (15,425 irreducible k-points) on 32 vCPUs.", "Together these used 24 vCPU-hours."]}}